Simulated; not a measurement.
{"material": "β-Al₀.₂₅In₀.₂₅Ga₁.₅O₃/β-Al₀.₇₅Ga₁.₂₅O₃ on β-Al₀.₇₅Ga₁.₂₅O₃(010)", "family": "junctions of β-Ga₂O₃'s alloys", "design": {"substrate": "beta-Al0.75Ga1.25O3", "face": "010", "first": "beta-Al0.25In0.25Ga1.5O3", "second": "beta-Al0.75Ga1.25O3"}, "junction": "β-Al₀.₂₅In₀.₂₅Ga₁.₅O₃/β-Al₀.₇₅Ga₁.₂₅O₃ on β-Al₀.₇₅Ga₁.₂₅O₃(010)", "structure": "β-gallia", "substrate": "β-Al₀.₇₅Ga₁.₂₅O₃", "face": "(010)", "method": {"program": "dft", "version": "0.2.0 for most permittivities and relaxations of superlattices", "settings": "PAW at 520 eV. Each layer is relaxed in r²SCAN as a strained bulk crystal. Its band edges are those of a dielectric-dependent hybrid, which is PBE0 with its share of exact exchange set once to the inverse of the layer's electronic permittivity in r²SCAN. r²SCAN adds the shifts from a finer k-mesh and from spin–orbit coupling. The potentials at the atoms of an r²SCAN superlattice line up the two layers, whose middles are held while the interfaces relax, and the barriers are the mean of its two interfaces'."}, "check_against_measurements": {"summary": "The barrier for electrons was compared with 10 measured junctions of β-(Al,Ga)₂O₃ on β-Ga₂O₃ (Bhuiyan et al., 2020, 2021 and 2023; Wakabayashi et al., 2018), each a valence offset from photoemission plus measured gaps, with up to 52% Al, which was rounded to eighths. Its mean error was 0.07 eV in a value and 0.12 eV in a change between two junctions, but nine of the ten come from one laboratory and are uncertain by 0.15 to 0.2 eV, and four are on (100), which isn't offered here since its calculated value depends by up to 0.2 eV on where the alloy's cell is cut. The barrier for holes, on which the type of alignment rests, failed its check, and the face's effect, alloys with In or more Al, other substrates and the gaps are unchecked.", "properties": {"barrier for electrons": {"bar": "met", "least_change_taken_as_resolved": "0.2 eV"}}, "failed": {"barrier for holes": "an error in a change of 0.133 eV, against a bar of 0.06 and 0.125 for predicting no change"}}, "warnings": "An alloy is one small ordered cell, the interfaces are undoped, and the atoms don't vibrate. Whether a layer could be grown, or would relax its strain, separate or take another structure, is untested.", "definitions": "The barrier for electrons is the second layer's conduction edge less the first's, and that for holes is the first's valence edge less the second's. Of the four methods, the last is the result, and the only one that the check against measurements speaks of. The substrate only sets the lattice in the plane. Strain is positive under tension, against a lattice that in an alloy is interpolated linearly between calculated ones.", "barriers_from_the_first_layer_into_the_second_eV": {"r²SCAN": {"electrons": 0.776, "holes": -0.107}, "HSE06": {"electrons": 0.771, "holes": -0.086}, "dielectric-dependent hybrid": {"electrons": 0.848, "holes": 0.04}, "that hybrid with spin–orbit coupling": {"electrons": 0.848, "holes": 0.04}}, "calculated_alignment": "between straddling and staggered, as one barrier is under 0.1 eV", "layers": [{"material": "β-Al₀.₂₅In₀.₂₅Ga₁.₅O₃", "is_an_ordered_model_of_an_alloy": true, "strains_along_the_cell_vectors_in_the_plane_percent": [-1.71, -2.37], "principal_strains_in_the_plane_percent": [-2.74, -1.57], "strain_along_the_growth_percent": 1.36, "mean_bonds_A": {"In–O": 2.12, "Ga–O": 1.994, "Al–O": 1.942, "Ga–O in tetrahedra": 1.834}, "electronic_permittivity_r2scan": 3.68, "share_of_exact_exchange": 0.272, "orbitals_of_the_edges_r2scan": {"valence": {"O 2p": 0.985, "Ga 3d": 0.011}, "conduction": {"O 2s": 0.31, "O 2p": 0.04, "In 5s": 0.116, "Ga 4s": 0.486, "Ga 4p": 0.009, "Al 3s": 0.038}}, "gap_eV": {"r²SCAN": 3.02, "HSE06": 4.14, "dielectric-dependent hybrid": 5.084, "that hybrid with spin–orbit coupling": 5.085}, "structure_before_relaxing_A": {"symbols": ["O", "O", "O", "O", "O", "O", "O", "O", "O", "O", "O", "O", "In", "Ga", "Ga", "Al", "Ga", "Ga", "Ga", "Ga"], "cell": [[5.738, 0.0, 0.0], [-2.903396, 11.732079, 0.0], [0.0, 0.0, 3.11044]], "positions": [[0.15212, 1.935793, 0.0], [2.728206, 2.02965, 0.0], [0.034582, 5.819111, 0.0], [2.800022, 5.912968, 0.0], [0.106397, 9.70243, 0.0], [2.682484, 9.796286, 0.0], [4.25172, 0.046928, 1.55522], [1.558095, 3.83639, 1.55522], [4.134182, 3.930247, 1.55522], [-1.299578, 7.801833, 1.55522], [1.276508, 7.895689, 1.55522], [-1.417117, 11.685151, 1.55522], [2.949113, 3.988907, 0.0], [-0.114509, 7.743172, 0.0], [1.337189, 1.877133, 1.55522], [1.497415, 9.854947, 1.55522], [4.300404, 1.055887, 0.0], [-1.4658, 10.676192, 0.0], [-0.014102, 4.810153, 1.55522], [2.848706, 6.921927, 1.55522]]}, "structure_after_relaxing_A": {"symbols": ["O", "O", "O", "O", "O", "O", "O", "O", "O", "O", "O", "O", "In", "Ga", "Ga", "Al", "Ga", "Ga", "Ga", "Ga"], "cell": [[5.738, 0.0, 0.0], [-2.903396, 11.732079, 0.0], [0.0, 0.0, 3.111643]], "positions": [[0.100897, 1.818922, 0.0], [2.65977, 1.859055, 0.0], [0.078118, 5.902293, 0.0], [2.848297, 6.10742, 0.0], [0.147968, 9.753498, 0.0], [2.614545, 9.781948, 0.0], [4.254618, -0.054809, 1.555821], [1.483254, 3.775168, 1.555821], [4.317363, 3.882948, 1.555821], [-1.252366, 7.91288, 1.555821], [1.277894, 8.000087, 1.555821], [-1.472204, 11.593907, 1.555821], [2.966287, 3.997381, 0.0], [-0.083839, 7.814782, 0.0], [1.254552, 1.763906, 1.555821], [1.483115, 9.867759, 1.555821], [4.249601, 0.924187, 0.0], [-1.498789, 10.618806, 0.0], [0.043626, 4.913972, 1.555821], [2.87333, 7.086684, 1.555821]]}}, {"material": "β-Al₀.₇₅Ga₁.₂₅O₃", "is_an_ordered_model_of_an_alloy": true, "strains_along_the_cell_vectors_in_the_plane_percent": [0.0, 0.0], "principal_strains_in_the_plane_percent": [-0.0, 0.0], "strain_along_the_growth_percent": -0.58, "mean_bonds_A": {"Al–O": 1.932, "Ga–O": 1.984, "Ga–O in tetrahedra": 1.841}, "electronic_permittivity_r2scan": 3.44, "share_of_exact_exchange": 0.29, "orbitals_of_the_edges_r2scan": {"valence": {"O 2p": 0.985, "Ga 3d": 0.005}, "conduction": {"O 2s": 0.309, "O 2p": 0.053, "Al 3s": 0.129, "Ga 4s": 0.496, "Ga 4p": 0.012}}, "gap_eV": {"r²SCAN": 3.689, "HSE06": 4.825, "dielectric-dependent hybrid": 5.972, "that hybrid with spin–orbit coupling": 5.973}, "structure_before_relaxing_A": {"symbols": ["O", "O", "O", "O", "O", "O", "O", "O", "O", "O", "O", "O", "Al", "Al", "Al", "Ga", "Ga", "Ga", "Ga", "Ga"], "cell": [[5.738, 0.0, 0.0], [-2.903396, 11.732079, 0.0], [0.0, 0.0, 2.991]], "positions": [[0.15212, 1.935793, 0.0], [2.728206, 2.02965, 0.0], [0.034582, 5.819111, 0.0], [2.800022, 5.912968, 0.0], [0.106397, 9.70243, 0.0], [2.682484, 9.796286, 0.0], [4.25172, 0.046928, 1.4955], [1.558095, 3.83639, 1.4955], [4.134182, 3.930247, 1.4955], [-1.299578, 7.801833, 1.4955], [1.276508, 7.895689, 1.4955], [-1.417117, 11.685151, 1.4955], [2.949113, 3.988907, 0.0], [-0.114509, 7.743172, 0.0], [1.337189, 1.877133, 1.4955], [1.497415, 9.854947, 1.4955], [4.300404, 1.055887, 0.0], [-1.4658, 10.676192, 0.0], [-0.014102, 4.810153, 1.4955], [2.848706, 6.921927, 1.4955]]}, "structure_after_relaxing_A": {"symbols": ["O", "O", "O", "O", "O", "O", "O", "O", "O", "O", "O", "O", "Al", "Al", "Al", "Ga", "Ga", "Ga", "Ga", "Ga"], "cell": [[5.738, 0.0, 0.0], [-2.903396, 11.732079, 0.0], [0.0, 0.0, 2.973587]], "positions": [[0.208004, 1.953868, 0.0], [2.710891, 2.075685, 0.0], [0.019542, 5.85516, 0.0], [2.798989, 5.834285, 0.0], [0.080509, 9.649936, 0.0], [2.70541, 9.78351, 0.0], [4.257364, 0.053898, 1.486793], [1.571164, 3.815975, 1.486793], [4.086894, 3.926455, 1.486793], [-1.266184, 7.754303, 1.486793], [1.24166, 7.859703, 1.486793], [-1.412066, 11.775427, 1.486793], [2.919724, 3.990357, 0.0], [-0.10968, 7.711602, 0.0], [1.368629, 1.90306, 1.486793], [1.4819, 9.856323, 1.486793], [4.317412, 1.122059, 0.0], [-1.453386, 10.705687, 0.0], [-0.030738, 4.787496, 1.486793], [2.850003, 6.906006, 1.486793]]}}], "superlattice": {"thicknesses_A": {"β-Al₀.₂₅In₀.₂₅Ga₁.₅O₃": 10.9, "β-Al₀.₇₅Ga₁.₂₅O₃": 10.4}, "atoms_held": [2, 5, 9, 12, 16, 19, 22, 25, 29, 32, 36, 39, 44, 47, 50, 53, 58, 61, 64, 67, 71, 74, 78, 81, 85, 88, 93, 96, 100, 103, 107, 110, 113, 116, 121, 124, 127, 130, 135, 138], "structure_before_relaxing_A": {"symbols": ["O", "O", "O", "O", "O", "O", "O", "O", "O", "O", "O", "O", "O", "O", "O", "O", "O", "O", "O", "O", "O", "O", "O", "O", "O", "O", "O", "O", "O", "O", "O", "O", "O", "O", "O", "O", "O", "O", "O", "O", "O", "O", "In", "In", "In", "In", "Ga", "Ga", "Ga", "Ga", "Ga", "Ga", "Al", "Al", "Al", "Al", "Ga", "Ga", "Ga", "Ga", "Ga", "Ga", "Ga", "Ga", "Ga", "Ga", "Ga", "Ga", "Ga", "Ga", "O", "O", "O", "O", "O", "O", "O", "O", "O", "O", "O", "O", "O", "O", "O", "O", "O", "O", "O", "O", "O", "O", "O", "O", "O", "O", "O", "O", "O", "O", "O", "O", "O", "O", "O", "O", "O", "O", "O", "O", "O", "O", "Al", "Al", "Al", "Al", "Al", "Al", "Al", "Al", "Al", "Al", "Al", "Ga", "Ga", "Ga", "Ga", "Ga", "Ga", "Ga", "Ga", "Ga", "Ga", "Ga", "Ga", "Ga", "Ga", "Ga", "Ga", "Ga"], "cell": [[5.738, 0.0, 0.0], [-2.903396, 11.732079, 0.0], [0.0, 0.0, 21.298305]], "positions": [[0.100897, 1.818922, 0.0], [0.100897, 1.818922, 3.111643], [0.100897, 1.818922, 6.223286], [0.100897, 1.818922, 9.334929], [2.65977, 1.859055, 3.111643], [2.65977, 1.859055, 6.223286], [2.65977, 1.859055, 9.334929], [0.078118, 5.902293, 0.0], [0.078118, 5.902293, 3.111643], [0.078118, 5.902293, 6.223286], [0.078118, 5.902293, 9.334929], [2.848297, 6.10742, 3.111643], [2.848297, 6.10742, 6.223286], [2.848297, 6.10742, 9.334929], [0.147968, 9.753498, 0.0], [0.147968, 9.753498, 3.111643], [0.147968, 9.753498, 6.223286], [0.147968, 9.753498, 9.334929], [2.614545, 9.781948, 3.111643], [2.614545, 9.781948, 6.223286], [2.614545, 9.781948, 9.334929], [1.351222, 11.67727, 1.555821], [1.351222, 11.67727, 4.667464], [1.351222, 11.67727, 7.779107], [1.483254, 3.775168, 1.555821], [1.483254, 3.775168, 4.667464], [1.483254, 3.775168, 7.779107], [1.483254, 3.775168, 10.89075], [4.317363, 3.882948, 1.555821], [4.317363, 3.882948, 4.667464], [4.317363, 3.882948, 7.779107], [-1.252366, 7.91288, 1.555821], [-1.252366, 7.91288, 4.667464], [-1.252366, 7.91288, 7.779107], [-1.252366, 7.91288, 10.89075], [1.277894, 8.000087, 1.555821], [1.277894, 8.000087, 4.667464], [1.277894, 8.000087, 7.779107], [-1.472204, 11.593907, 1.555821], [-1.472204, 11.593907, 4.667464], [-1.472204, 11.593907, 7.779107], [-1.472204, 11.593907, 10.89075], [2.966287, 3.997381, 0.0], [2.966287, 3.997381, 3.111643], [2.966287, 3.997381, 6.223286], [2.966287, 3.997381, 9.334929], [-0.083839, 7.814782, 3.111643], [-0.083839, 7.814782, 6.223286], [-0.083839, 7.814782, 9.334929], [1.254552, 1.763906, 1.555821], [1.254552, 1.763906, 4.667464], [1.254552, 1.763906, 7.779107], [1.483115, 9.867759, 1.555821], [1.483115, 9.867759, 4.667464], [1.483115, 9.867759, 7.779107], [1.483115, 9.867759, 10.89075], [4.249601, 0.924187, 0.0], [4.249601, 0.924187, 3.111643], [4.249601, 0.924187, 6.223286], [4.249601, 0.924187, 9.334929], [-1.498789, 10.618806, 3.111643], [-1.498789, 10.618806, 6.223286], [-1.498789, 10.618806, 9.334929], [0.043626, 4.913972, 1.555821], [0.043626, 4.913972, 4.667464], [0.043626, 4.913972, 7.779107], [2.87333, 7.086684, 1.555821], [2.87333, 7.086684, 4.667464], [2.87333, 7.086684, 7.779107], [2.87333, 7.086684, 10.89075], [0.208004, 1.953868, 12.377544], [0.208004, 1.953868, 15.351131], [0.208004, 1.953868, 18.324718], [2.710891, 2.075685, 12.377544], [2.710891, 2.075685, 15.351131], [2.710891, 2.075685, 18.324718], [2.710891, 2.075685, 0.0], [0.019542, 5.85516, 12.377544], [0.019542, 5.85516, 15.351131], [0.019542, 5.85516, 18.324718], [2.798989, 5.834285, 12.377544], [2.798989, 5.834285, 15.351131], [2.798989, 5.834285, 18.324718], [2.798989, 5.834285, 0.0], [0.080509, 9.649936, 12.377544], [0.080509, 9.649936, 15.351131], [0.080509, 9.649936, 18.324718], [2.70541, 9.78351, 12.377544], [2.70541, 9.78351, 15.351131], [2.70541, 9.78351, 18.324718], [2.70541, 9.78351, 0.0], [4.257364, 0.053898, 10.89075], [4.257364, 0.053898, 13.864337], [4.257364, 0.053898, 16.837924], [4.257364, 0.053898, 19.811511], [1.571164, 3.815975, 13.864337], [1.571164, 3.815975, 16.837924], [1.571164, 3.815975, 19.811511], [4.086894, 3.926455, 10.89075], [4.086894, 3.926455, 13.864337], [4.086894, 3.926455, 16.837924], [4.086894, 3.926455, 19.811511], [-1.266184, 7.754303, 13.864337], [-1.266184, 7.754303, 16.837924], [-1.266184, 7.754303, 19.811511], [1.24166, 7.859703, 10.89075], [1.24166, 7.859703, 13.864337], [1.24166, 7.859703, 16.837924], [1.24166, 7.859703, 19.811511], [1.49133, 0.043348, 13.864337], [1.49133, 0.043348, 16.837924], [1.49133, 0.043348, 19.811511], [2.919724, 3.990357, 12.377544], [2.919724, 3.990357, 15.351131], [2.919724, 3.990357, 18.324718], [-0.10968, 7.711602, 12.377544], [-0.10968, 7.711602, 15.351131], [-0.10968, 7.711602, 18.324718], [-0.10968, 7.711602, 0.0], [1.368629, 1.90306, 10.89075], [1.368629, 1.90306, 13.864337], [1.368629, 1.90306, 16.837924], [1.368629, 1.90306, 19.811511], [1.4819, 9.856323, 13.864337], [1.4819, 9.856323, 16.837924], [1.4819, 9.856323, 19.811511], [4.317412, 1.122059, 12.377544], [4.317412, 1.122059, 15.351131], [4.317412, 1.122059, 18.324718], [-1.453386, 10.705687, 12.377544], [-1.453386, 10.705687, 15.351131], [-1.453386, 10.705687, 18.324718], [-1.453386, 10.705687, 0.0], [-0.030738, 4.787496, 10.89075], [-0.030738, 4.787496, 13.864337], [-0.030738, 4.787496, 16.837924], [-0.030738, 4.787496, 19.811511], [2.850003, 6.906006, 13.864337], [2.850003, 6.906006, 16.837924], [2.850003, 6.906006, 19.811511]]}, "structure_after_relaxing_A": {"symbols": ["O", "O", "O", "O", "O", "O", "O", "O", "O", "O", "O", "O", "O", "O", "O", "O", "O", "O", "O", "O", "O", "O", "O", "O", "O", "O", "O", "O", "O", "O", "O", "O", "O", "O", "O", "O", "O", "O", "O", "O", "O", "O", "In", "In", "In", "In", "Ga", "Ga", "Ga", "Ga", "Ga", "Ga", "Al", "Al", "Al", "Al", "Ga", "Ga", "Ga", "Ga", "Ga", "Ga", "Ga", "Ga", "Ga", "Ga", "Ga", "Ga", "Ga", "Ga", "O", "O", "O", "O", "O", "O", "O", "O", "O", "O", "O", "O", "O", "O", "O", "O", "O", "O", "O", "O", "O", "O", "O", "O", "O", "O", "O", "O", "O", "O", "O", "O", "O", "O", "O", "O", "O", "O", "O", "O", "O", "O", "Al", "Al", "Al", "Al", "Al", "Al", "Al", "Al", "Al", "Al", "Al", "Ga", "Ga", "Ga", "Ga", "Ga", "Ga", "Ga", "Ga", "Ga", "Ga", "Ga", "Ga", "Ga", "Ga", "Ga", "Ga", "Ga"], "cell": [[5.738, 0.0, 0.0], [-2.903396, 11.732079, 0.0], [0.0, 0.0, 21.298305]], "positions": [[0.138368, 1.888313, -0.025621], [0.095296, 1.834712, 3.120204], [0.100897, 1.818922, 6.223286], [0.135214, 1.87054, 9.394359], [2.657682, 1.873059, 3.124532], [2.65977, 1.859055, 6.223286], [2.665189, 1.883715, 9.385589], [0.03476, 5.897363, 0.01746], [0.077268, 5.897484, 3.118419], [0.078118, 5.902293, 6.223286], [0.040775, 5.83631, 9.35053], [2.852673, 6.112469, 3.121078], [2.848297, 6.10742, 6.223286], [2.821324, 6.089793, 9.296262], [0.108498, 9.684628, 0.078829], [0.141234, 9.750101, 3.109568], [0.147968, 9.753498, 6.223286], [0.132146, 9.734508, 9.344143], [2.613891, 9.769863, 3.120866], [2.614545, 9.781948, 6.223286], [2.620534, 9.795657, 9.313257], [1.349936, 11.692754, 1.572196], [1.351222, 11.67727, 4.667464], [1.353955, 11.691002, 7.789365], [1.493506, 3.786496, 1.558733], [1.483254, 3.775168, 4.667464], [1.495814, 3.772131, 7.794864], [1.527321, 3.765482, 10.989139], [4.330726, 3.850272, 1.548004], [4.317363, 3.882948, 4.667464], [4.31056, 3.858345, 7.800173], [-1.220523, 7.862988, 1.520274], [-1.252366, 7.91288, 4.667464], [-1.249155, 7.899493, 7.784843], [-1.260518, 7.816747, 10.918794], [1.254094, 7.978929, 1.533749], [1.277894, 8.000087, 4.667464], [1.2692, 7.999475, 7.785398], [-1.464649, 11.636858, 1.589092], [-1.472204, 11.593907, 4.667464], [-1.469325, 11.616008, 7.772267], [-1.444632, 11.709786, 10.838621], [2.985706, 4.011006, -0.019132], [2.973205, 4.008656, 3.105993], [2.966287, 3.997381, 6.223286], [2.983957, 4.008545, 9.388573], [-0.091752, 7.803925, 3.101965], [-0.083839, 7.814782, 6.223286], [-0.104936, 7.769075, 9.356471], [1.253308, 1.803588, 1.567225], [1.254552, 1.763906, 4.667464], [1.252582, 1.787354, 7.790422], [1.457058, 9.862827, 1.592222], [1.483115, 9.867759, 4.667464], [1.479197, 9.868938, 7.778565], [1.464994, 9.857442, 10.832799], [4.281983, 0.995009, 0.055503], [4.244951, 0.941667, 3.126333], [4.249601, 0.924187, 6.223286], [4.278399, 0.965288, 9.32998], [-1.505948, 10.624139, 3.116826], [-1.498789, 10.618806, 6.223286], [-1.495451, 10.651938, 9.331844], [0.043244, 4.913533, 1.563345], [0.043626, 4.913972, 4.667464], [0.040932, 4.894471, 7.772685], [2.874057, 7.110876, 1.578868], [2.87333, 7.086684, 4.667464], [2.866975, 7.093558, 7.768846], [2.853491, 6.995899, 10.887929], [0.205061, 1.872447, 12.370419], [0.208004, 1.953868, 15.351131], [0.211035, 1.893959, 18.312659], [2.710244, 2.037795, 12.379681], [2.710891, 2.075685, 15.351131], [2.704083, 2.051725, 18.318754], [2.65993, 1.890626, -0.009531], [0.050508, 5.908241, 12.381775], [0.019542, 5.85516, 15.351131], [0.04685, 5.905032, 18.29896], [2.79794, 5.851306, 12.339146], [2.798989, 5.834285, 15.351131], [2.805728, 5.86188, 18.356439], [2.812979, 6.075223, 0.079091], [0.099908, 9.673302, 12.329516], [0.080509, 9.649936, 15.351131], [0.08586, 9.658392, 18.316917], [2.662327, 9.793837, 12.291166], [2.70541, 9.78351, 15.351131], [2.703966, 9.757665, 18.339843], [2.651163, 9.780824, 0.120023], [4.248024, -0.035903, 10.86627], [4.255642, 0.046975, 13.865065], [4.257364, 0.053898, 16.837924], [4.244725, 0.017244, 19.810914], [1.565164, 3.80946, 13.86003], [1.571164, 3.815975, 16.837924], [1.525786, 3.780708, 19.693324], [4.194606, 3.907429, 11.083634], [4.086471, 3.946176, 13.890977], [4.086894, 3.926455, 16.837924], [4.208089, 3.910523, 19.604855], [-1.267703, 7.768677, 13.861666], [-1.266184, 7.754303, 16.837924], [-1.234566, 7.816757, 19.821383], [1.26612, 7.951845, 10.902791], [1.249993, 7.873531, 13.861866], [1.24166, 7.859703, 16.837924], [1.239953, 7.898127, 19.825038], [1.48575, 0.010846, 13.845418], [1.49133, 0.043348, 16.837924], [1.452571, -0.026974, 19.840072], [2.915723, 3.973115, 12.429908], [2.919724, 3.990357, 15.351131], [2.915132, 3.9879, 18.275086], [-0.088763, 7.758934, 12.388101], [-0.10968, 7.711602, 15.351131], [-0.099495, 7.747144, 18.311557], [-0.07813, 7.775748, 0.018137], [1.332124, 1.826285, 10.872262], [1.361664, 1.870331, 13.852737], [1.368629, 1.90306, 16.837924], [1.334581, 1.833847, 19.804215], [1.493205, 9.865571, 13.841592], [1.4819, 9.856323, 16.837924], [1.49175, 9.860779, 19.849184], [4.30387, 1.06771, 12.340725], [4.317412, 1.122059, 15.351131], [4.306939, 1.108339, 18.334407], [-1.472159, 10.67411, 12.347309], [-1.453386, 10.705687, 15.351131], [-1.459567, 10.691899, 18.31958], [-1.478399, 10.6506, 0.048981], [0.01213, 4.829658, 10.908593], [-0.029918, 4.803389, 13.852263], [-0.030738, 4.787496, 16.837924], [0.015669, 4.852581, 19.783077], [2.853689, 6.902829, 13.852665], [2.850003, 6.906006, 16.837924], [2.872777, 7.004112, 19.805415]]}}, "run_times": ["r²SCAN relaxation of a strained layer in the DFT code, 2 runs (20 atoms): 28 to 36 s each on 16 vCPUs (AMD EPYC).", "r²SCAN bands and permittivity of a strained layer in the DFT code, 2 runs (20 atoms): 78 to 87 s each on 16 vCPUs (AMD EPYC).", "r²SCAN, HSE06, dielectric-dependent hybrid and spin–orbit levels of a strained layer in the DFT code, 2 runs (20 atoms): 82 to 147 s each on 16 vCPUs (AMD EPYC, Intel Xeon).", "r²SCAN relaxation of the superlattice (140 atoms): 120 s on 16 vCPUs (AMD EPYC)."]}